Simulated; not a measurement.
{"formula": "Ni4O(PO4)2", "space_group": "P2_1/c", "property": "Bader charges", "method": {"name": "r²SCAN+U (U = 2.4 eV on Ni), with Bader's analysis of the density", "program": "our DFT code", "known_error": "In our tests on over 100 crystals, our DFT code's and VASP's mean charges of an element differed by 0.01 e in the median, and by about 0.3 e at most, in perchlorates, where our DFT code's match a calculation with all the electrons."}, "notes": ["Sites are numbered by element in the order of the structure's list, and are given only where an element's atoms differ by 0.05 e or more.", "A Bader charge is not an oxidation state: in a salt it's usually smaller, and in an alloy it also counts how the atoms share the space.", "Our own script averages the atoms' charges, and gives any maximum of the density on a bond between two like atoms of a non-metal or metalloid to those atoms.", "The remaining notes are on the crystal's structure and ground state.", "In our tests on oxides of divalent Mn or Ni, the gap in r²SCAN with a U was mostly too narrow, by up to 1.8 eV.", "r²SCAN+U can choose the wrong magnetic order, or give one to a crystal that really has none."], "caution": "The crystal's structure or ground state is in some doubt; see the notes after the results.", "structure": {"cell": {"a": 6.451, "b": 11.007, "c": 9.197, "beta": 106.3}, "sites": [["Ni", "4e", 0.0476, 0.1331, 0.3174], ["Ni", "4e", 0.2692, 0.1209, 0.7518], ["Ni", "4e", 0.3182, 0.6001, 0.4614], ["Ni", "4e", 0.4368, 0.5903, 0.115], ["P", "4e", 0.2081, 0.1711, 0.0776], ["P", "4e", 0.2565, 0.6315, 0.8148], ["O", "4e", 0.0065, 0.103, 0.086], ["O", "4e", 0.0304, 0.6759, 0.7323], ["O", "4e", 0.1694, 0.1962, 0.526], ["O", "4e", 0.2432, 0.5597, 0.234], ["O", "4e", 0.2576, 0.5096, 0.9034], ["O", "4e", 0.3382, 0.1895, 0.248], ["O", "4e", 0.3384, 0.0951, 0.9902], ["O", "4e", 0.3643, 0.718, 0.9472], ["O", "4e", 0.3931, 0.6111, 0.7038]], "relaxed_in": "r²SCAN+U (U = 2.4 eV on Ni)", "starting_structure": "a calculated one from the Materials Project"}, "values": {"mean_charges_e": {"Ni": 1.38, "P": 3.87, "O": -1.47}, "charges_of_unlike_sites_e": {"Ni1": 1.38, "Ni2": 1.38, "Ni3": 1.41, "Ni4": 1.35, "O1": -1.5, "O2": -1.52, "O3": -1.5, "O4": -1.24, "O5": -1.5, "O6": -1.48, "O7": -1.5, "O8": -1.49, "O9": -1.52}, "mean_basin_volumes_Å3": {"Ni": 9.4, "P": 2.8, "O": 12.6}}, "ground_state": {"method": "r²SCAN+U", "program": "our DFT code", "energy_above_hull_meV_per_atom": 38, "magnetic_order": "ferrimagnetic", "kind_of_order_is_decided_in_this_method": false}, "notes_on_the_results": {"notes": ["The remaining notes are on the crystal's structure and ground state.", "The magnetic order is undecided, since the lowest states are too close to rank with confidence.", "The gap depends on the order: in r²SCAN+U and on the same k-points, another state, with opposed spins and no net moment, has a gap that is 0.12 eV wider."]}, "run_times": {"this_property": ["Our DFT code, r²SCAN+U single point with Bader charges (60 atoms, 72 k-points, spin-polarised): 11 min on 16 vCPUs (Intel Xeon)."]}}